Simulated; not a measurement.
{"formula": "Ti2NbC2", "space_group": "C2/c", "property": "plasma frequency and Fermi velocity", "method": {"name": "r²SCAN", "program": "The DFT code and BoltzTraP2 26.3.1", "known_error": "In our tests on 28 metals, its plasma frequencies missed the measured ones by 13% in the median and were mostly too high, most of all in the magnets Fe and FeSn, at 1.7 and 2.6 times the measured."}, "notes": ["BoltzTraP2 interpolated the bands from 1241 irreducible k-points. The sums over the Fermi surface are at 300 K, without spin–orbit coupling. The plasma frequency is Drude's, unscreened. All electrons are taken to have one mean free path λ, which isn't calculated. Correlations that make electrons heavier are left out."], "values": {"plasma_frequency_eV": 3.79, "rms_fermi_velocity_1e5_m_per_s": 3.94, "resistivity_times_mean_free_path_1e-16_ohm_m2": 14.1, "lowest_plasma_frequency_eV": 3.13, "highest_plasma_frequency_eV": 4.36, "resistivity_times_mean_free_path_along_best_axis_1e-16_ohm_m2": 11.2, "resistivity_times_mean_free_path_along_worst_axis_1e-16_ohm_m2": 18.4}, "structure": {"cell": {"a": 5.342, "b": 9.266, "c": 5.353, "beta": 108.85}, "sites": [["Ti", "4e", 0, 0.0681, 0.25], ["Ti", "4e", 0, 0.7514, 0.25], ["Nb", "4e", 0, 0.4311, 0.25], ["C", "8f", 0.2462, 0.0863, 0.0016]], "relaxed_in": "r²SCAN", "starting_structure": "a calculated one from the Alexandria database"}, "ground_state": {"method": "r²SCAN", "program": "dft", "energy_above_hull_meV_per_atom": 62, "magnetic_order": "none"}, "notes_on_the_results": {"notes": ["The plasma frequency is 4.36 eV at 2° from [101], 3.77 along b and 3.13 at 2° from [10−1], with a root mean square of 3.79. On their own k-mesh, these sums have 0.44 states per eV and atom at the Fermi level.", "The resistivity times λ is 11.2 × 10⁻¹⁶ Ω m² along [101], 14.5 along b and 18.4 along [10−1], with a harmonic mean of 14.1."]}, "run_times": {"this_property": ["r²SCAN single point with band energies, 5 runs (10 atoms, 360 k-points): from 10 s (bands at 320 k-points) to 28 s (bands at 1,241 k-points) on 16 vCPUs (AMD EPYC), summing to 77 s.", "BoltzTraP2, band interpolation and Boltzmann transport, 3 runs (10 atoms, 6 bands): from 4 s (165 irreducible k-points) to 10 s (1,241 irreducible k-points) on 4 vCPUs (Intel Xeon), summing to 18 s.", "Together these used 22 vCPU-minutes."]}}